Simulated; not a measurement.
{"formula": "Sr2UNpO6", "space_group": "P2_1/c", "property": "effective masses", "method": {"name": "r²SCAN+U without spin–orbit coupling or phonons, as the bare bands' conductivity masses, averaged over each edge's carriers at 300 K", "program": "The DFT code and BoltzTraP2 26.3.1"}, "notes": ["A carrier's mass is the harmonic mean over directions.", "The distance to the next band is the least at one k-point, among the states within 0.1 eV of the edge.", "A density-of-states mass is that of one band with both spins which would hold as many carriers.", "The moments are held in their order, which a real crystal may have lost at 300 K. Another order, even of nearly the same energy, can halve or double a heavy mass.", "These masses can depend strongly on the U, and with the same U two codes differed by a quarter in one of our tests. Real carriers in such a crystal may hop as small polarons, which are left out.", "In reality an actinide's 5f bands are much changed by spin–orbit coupling and by correlation, which are left out, so the figures for any edge that is made of them are only a rough guide.", "The remaining notes are on the crystal's structure and ground state.", "A partly filled 5f shell has several states in r²SCAN, and a calculation can end in one that is up to 0.1 eV per atom above the lowest, with another gap and another ranking of the magnetic orders.", "The ground state's moments on uranium and neptunium are the spins alone, without the orbital moments that spin–orbit coupling brings. The real moments on uranium and neptunium, and their order, may be quite different, or they may vanish.", "r²SCAN puts the filled 5f levels of neptunium too high and the empty ones too low, so the real gap may be much wider than r²SCAN's, as it was by 1.5 to 2 eV in our tests of three dioxides.", "r²SCAN+U can choose the wrong magnetic order, or give one to a crystal that really has none."], "caution": "Some of these results are doubtful; see the notes after them.", "structure": {"cell": {"a": 6.005, "b": 6.185, "c": 10.49, "beta": 124.78}, "sites": [["Sr", "4e", 0.2351, 0.0465, 0.7476], ["U", "2a", 0, 0, 0], ["Np", "2d", 0.5, 0, 0.5], ["O", "4e", 0.144, 0.2004, 0.4454], ["O", "4e", 0.2367, 0.7041, 0.4385], ["O", "4e", 0.3598, 0.0481, 0.2519]], "relaxed_in": "r²SCAN+U (U = 1 eV on uranium)", "starting_structure": "a calculated one from the Alexandria database"}, "values": {"electron_mass_mₑ": 2.7, "electron_masses_by_direction_mₑ": {"at 5° from a": 2.0, "at 5° from the normal to the ab plane": 3.2, "along b": 3.3}, "electron_density_of_states_mass_mₑ": 1.7, "effective_density_of_conduction_states_at_300_K_per_cm3": 5.7e+19, "conduction_bottom_at": "Γ", "distance_to_the_next_conduction_band_of_its_spin_eV": 0.02, "distance_to_the_conduction_bottom_of_the_other_spin_eV": 0.41, "hole_mass_mₑ": 6.1, "hole_masses_by_direction_mₑ": {"at 5° from the normal to the bc plane": 4.7, "at 5° from c": 5.5, "along b": 10}, "hole_density_of_states_mass_mₑ": 3.1, "effective_density_of_valence_states_at_300_K_per_cm3": 1.4e+20, "valence_top_at": "Γ", "distance_to_the_next_valence_band_of_its_spin_eV": 0.02, "distance_to_the_valence_top_of_the_other_spin_eV": 2.83}, "ground_state": {"method": "r²SCAN+U", "program": "dft", "energy_above_hull_meV_per_atom": 10, "magnetic_order": "ferromagnetic"}, "notes_on_the_results": {"notes": ["The gap of these bands, 0.96 eV, is well under HSE06's, 2.19, so their edges may be other states than the real ones, or have other shapes."], "on_the_method": {"known_error": "We have no test on magnets or on bands as narrow as its holes', whose masses depend strongly on the functional and the U, and whose real carriers often hop as small polarons."}}, "run_times": {"this_property": ["r²SCAN+U single point with band energies, 5 runs (20 atoms, 120 k-points, spin-polarised): from 2.0 min (bands at 55 k-points) to 6.3 min (bands at 24 k-points) on 16 vCPUs (Intel Xeon), summing to 19 min.", "BoltzTraP2, band interpolation and Boltzmann transport (20 atoms, 14 bands, 240 irreducible k-points): 5 s on 4 vCPUs (AMD EPYC).", "Together these used 5.1 vCPU-hours."]}}